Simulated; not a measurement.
{"film": "amorphous InGaZnO₄ (cooled at 3 K/ps)", "defect": "one H in an oxygen vacancy", "method": "Plane-wave PAW DFT in VASP 6.6.1, with the potentials In_d, Ga_d_GW, Zn, O and H, at 450 eV, in a periodic amorphous cell of about 72 metal atoms, made self-consistent at the one k-point (¼, ¼, ¼). Each run begins with a rough one in PBEsol, which in a charged cell gives a BRMIX warning, as it starts from neutral atoms. Every run is a single point at a structure that r²SCAN relaxed in our DFT code, in a cell that a learned potential had quenched. A defect's structure is a minimum from a search about one site. It needn't be the lowest there, nor its charge the stable one. The cell has one defect for about 100 O, and a uniform background cancels any charge. Its O are matched to the perfect film's by the least movement, which also names any vacant site, and a distance from the defect is from the nearest of that site and its H. r²SCAN and LAK are meta-GGAs, and HSE06 is a screened hybrid. A hyperfine coupling, as ESR or ENDOR sees it, is between the cell's one unpaired electron and a nucleus, with the atoms at rest, scalar relativity and no spin–orbit coupling. It has an isotropic (Fermi contact) part and a dipolar one, and its principal values include both. The core's polarisation is included for O, and left out for the metals. The nuclear g-factors are 5.586 for ¹H, −0.758 for ¹⁷O, 1.231 for ¹¹⁵In, 1.344 for ⁶⁹Ga and 0.350 for ⁶⁷Zn, from PySCF's table. An atom's spin is that within its own sphere, so the atoms' spins add up to less than one, and H's small sphere holds only about 37% of a neutral H atom's. The spread is the share of the atoms over which the spin lies, by the participation ratio of their spins' sizes. The pattern's standard deviation is that in field of all the ESR lines together, resolved splittings included, from the couplings of all the cell's In, Ga and H, taken as those isotopes, over all directions, at a g of 2 and in a much greater field. It isn't one line's width, and where one nucleus gives most of it, ESR may see separate lines. In, Ga and Zn count as bonded to O within 2.65, 2.35 and 2.5 Å, and to H within 2.45, 2.2 and 2.25, and H to O within 1.3.", "film's_making": "The film is modelled by 8 cubic, periodic and stoichiometric cells of 168 atoms, with no surface and no hydrogen of their own. A learned potential cooled each from a melt, at 3 K/ps from 1,900 to 700 K, at no pressure. r²SCAN relaxed the cells to zero pressure, though a cube keeps a shear stress of about 1 GPa, and aged them: it put a vacancy (neutral, and +2) or a proton at each O, or a hydride beside each metal atom, relaxed, undid that and relaxed again, and kept any form that was over 0.04 eV lower with no O–O or metal–metal bond. A wider search can still find lower ones. A sputtered or ALD film isn't made so, and its structure may differ.", "known_errors": "Such a form is almost never the stable one, and many sites have none. Of about 2,100, 99% lay over the mean of the two neighbouring charges in HSE06, and a neutral H atom by 1.7 to 3.2 eV. In eight small radicals in r²SCAN, each element's largest principal values were on average within 3% of those of PySCF with all electrons. In another, whose spin lies in a p orbital of O, r²SCAN's isotropic part there was 50% too large, and HSE06's 4%. At a Zn with spin in its d shell, the core's term that is left out can exceed the isotropic coupling. In six defects' cells in r²SCAN, four k-points moved the largest isotropic coupling by at most 3%, though in three the gap closed, so a larger cell, which wasn't tried, might not hold the electron so. LAK's and HSE06's values are at r²SCAN's structure, and would differ at their own. No second code has repeated a film.", "lab_check": "Against the largest principal values at ten nuclei, of interstitial Zn in ZnSe, H in CaF₂, muonium in MgO and the radicals ZnH, GaO and InO, HSE06's median miss was 5%, with eight within 30%, which passes our bars of 15% and three quarters. r²SCAN's was 5%, and LAK's 6%. But the only Ga and In among them, in GaO and InO, were 46 and 68% too small in HSE06, 30 and 44% in r²SCAN, and 10 and 12% in LAK. We found no measured coupling of a vacancy, or in a film.", "series": "Hyperfine couplings: single H atoms in oxygen vacancies in amorphous InGaZnO₄ (cooled at 3 K/ps)", "cell": {"name": "cell 6, site 148", "atoms_with_no_defect": "In24 Ga24 Zn24 O96", "side_Å": 12.9, "film's_density_g/cm³": 5.88}, "charge": "0", "hydrogen_is": "H on metal", "metals_about_the_vacant_site_in_the_perfect_film": "InGaZn", "atoms_within_4_Å_of_the_defect_or_described_below,_by_their_numbers_in_this_cell,_xyz_in_Å": "the vacant site: -0.35 -0.01 -0.27; H 167: 0.00 0.00 0.00; Zn 56: -1.40 0.77 0.86; In 13: 0.88 -1.55 0.28; O 103: -2.52 -0.19 -0.76; Ga 47: -1.59 -0.11 -2.32; O 147: -0.97 2.69 0.23; O 127: -0.54 0.91 2.66; O 115: -0.93 -2.79 0.28; O 113: -0.05 -0.78 -3.10; O 140: 2.82 -0.37 0.90; O 153: 1.85 2.35 -0.60; O 155: -1.27 1.62 -2.77; O 108: 0.17 -1.88 2.52; O 112: 1.67 -2.23 -1.65; Ga 34: 3.12 1.04 -0.37; Ga 25: -1.17 3.02 -1.61; O 117: -3.10 0.85 1.86; Ga 38: -1.51 -2.72 2.02; Ga 27: 0.08 -0.44 3.72; In 16: 0.95 3.70 0.80; O 86: 2.27 -3.02 0.99; In 21: -3.14 -2.14 -3.80; In 19: 0.22 -2.91 -3.11; Ga 30: 1.14 0.26 -4.05; O 105: -1.78 -3.34 -2.62", "electrons": "one more than O²⁻, OH⁻, H⁻ and H₂ need", "spin's_spread": {"r²SCAN": 0.053, "LAK": 0.052, "HSE06": 0.048}, "atom_with_the_most_spin_in_its_sphere": {"r²SCAN": "In 21", "LAK": "In 21", "HSE06": "In 21"}, "nuclei,_which_are_any_H_and_the_atoms_with_the_most_spin_or_contact_density": [{"nucleus": "¹H of atom 167", "neighbours_(and_how_many_O_each_metal_has)": "In at 1.81 Å (5 O), Zn at 1.81 Å (4 O); nearest O at 2.63 and 2.86 Å", "spin_in_s,_p_and_d": {"r²SCAN": "0.002 0.000 0.000", "LAK": "0.002 0.000 0.000", "HSE06": "0.001 0.000 0.000"}, "isotropic_coupling_MHz": {"r²SCAN": 7.1, "LAK": 5.9, "HSE06": 5.1}, "principal_values_MHz": {"r²SCAN": [6.1, 6.6, 8.7], "LAK": [4.8, 5.3, 7.5], "HSE06": [4.0, 4.5, 6.7]}}, {"nucleus": "¹¹⁵In of atom 21", "neighbours": "O at 2.11, 2.16, 2.17 and 2.25 Å; nearest metal Zn at 2.90 Å", "from_the_defect_Å": 4.98, "in_the_perfect_film": "O at 2.09, 2.16, 2.17, 2.17 and 2.20 Å; nearest metal Zn at 2.91 Å", "moved_from_there_Å": 0.09, "spin_in_s,_p_and_d": {"r²SCAN": "0.075 0.054 0.014", "LAK": "0.079 0.060 0.012", "HSE06": "0.089 0.056 0.015"}, "isotropic_coupling_MHz": {"r²SCAN": 2325, "LAK": 2248, "HSE06": 2475}, "principal_values_MHz": {"r²SCAN": [2258, 2266, 2451], "LAK": [2177, 2183, 2386], "HSE06": [2403, 2408, 2616]}}, {"nucleus": "⁶⁹Ga of atom 47", "neighbours": "O at 1.82, 1.82 and 1.85 Å; nearest metal Ga at 2.90 Å", "from_the_defect_Å": 2.4, "in_the_perfect_film": "O at 1.82, 1.82, 1.86 and 1.86 Å; nearest metal Ga at 3.19 Å", "moved_from_there_Å": 0.57, "spin_in_s,_p_and_d": {"r²SCAN": "0.039 0.062 0.018", "LAK": "0.039 0.063 0.018", "HSE06": "0.040 0.065 0.019"}, "isotropic_coupling_MHz": {"r²SCAN": 735, "LAK": 740, "HSE06": 735}, "principal_values_MHz": {"r²SCAN": [686, 694, 825], "LAK": [686, 693, 840], "HSE06": [684, 691, 829]}}, {"nucleus": "¹⁷O of atom 103", "neighbours_(and_how_many_O_each_metal_has)": "Ga at 1.82 Å (3 O), Ga at 1.89 Å (4 O), Zn at 2.18 Å (4 O)", "from_the_defect_Å": 2.22, "in_the_perfect_film": "Ga at 1.86 Å (4 O), Ga at 1.88 Å (4 O), In at 2.16 Å (5 O)", "moved_from_there_Å": 1.47, "spin_in_s,_p_and_d": {"r²SCAN": "0.004 0.078 0.000", "LAK": "0.004 0.082 0.000", "HSE06": "0.004 0.076 0.000"}, "isotropic_coupling_MHz": {"r²SCAN": -33.9, "LAK": -38.4, "HSE06": -31.9}, "principal_values_MHz": {"r²SCAN": [-18.0, -18.5, -65.3], "LAK": [-22.9, -23.4, -68.9], "HSE06": [-16.0, -16.7, -63.0]}}, {"nucleus": "¹⁷O of atom 105", "neighbours_(and_how_many_O_each_metal_has)": "Zn at 1.88 Å (3 O), In at 2.10 Å (5 O), In at 2.17 Å (4 O)", "from_the_defect_Å": 4.32, "in_the_perfect_film": "Zn at 1.88 Å (3 O), In at 2.11 Å (5 O), In at 2.17 Å (5 O), Zn at 2.43 Å (5 O)", "moved_from_there_Å": 0.21, "spin_in_s,_p_and_d": {"r²SCAN": "0.008 0.073 0.000", "LAK": "0.008 0.076 0.000", "HSE06": "0.009 0.072 0.000"}, "isotropic_coupling_MHz": {"r²SCAN": -75, "LAK": -76, "HSE06": -77}, "principal_values_MHz": {"r²SCAN": [-61, -61, -103], "LAK": [-62, -62, -103], "HSE06": [-62, -63, -106]}}, {"nucleus": "⁶⁹Ga of atom 30", "neighbours": "O at 1.79, 1.85, 1.89 and 1.92 Å; nearest metal Zn at 2.82 Å", "from_the_defect_Å": 4.07, "in_the_perfect_film": "O at 1.80, 1.84, 1.87 and 1.92 Å; nearest metal Zn at 2.82 Å", "moved_from_there_Å": 0.03, "spin_in_s,_p_and_d": {"r²SCAN": "0.002 0.002 0.001", "LAK": "0.002 0.002 0.001", "HSE06": "0.002 0.002 0.001"}, "isotropic_coupling_MHz": {"r²SCAN": 47.8, "LAK": 41.6, "HSE06": 42.3}, "principal_values_MHz": {"r²SCAN": [45.6, 45.9, 51.7], "LAK": [39.3, 39.6, 45.8], "HSE06": [40.2, 40.5, 46.2]}}, {"nucleus": "¹¹⁵In of atom 19", "neighbours": "O at 2.05, 2.10, 2.15, 2.17 and 2.37 Å; nearest metal Ga at 3.03 Å", "from_the_defect_Å": 4.1, "in_the_perfect_film": "O at 2.05, 2.11, 2.16, 2.16 and 2.36 Å; nearest metal Ga at 3.03 Å", "moved_from_there_Å": 0.05, "spin_in_s,_p_and_d": {"r²SCAN": "0.002 -0.001 0.000", "LAK": "0.001 -0.001 0.000", "HSE06": "0.001 -0.001 0.000"}, "isotropic_coupling_MHz": {"r²SCAN": 52.3, "LAK": 30.8, "HSE06": 43.7}, "principal_values_MHz": {"r²SCAN": [51.6, 51.9, 53.3], "LAK": [30.2, 30.4, 31.8], "HSE06": [42.9, 43.3, 44.8]}}], "ESR_pattern's_standard_deviation_mT": {"whole": {"r²SCAN": 240.7, "LAK": 232.9, "HSE06": 256.0}, "without_the_nucleus_that_adds_most": {"r²SCAN": 30.3, "LAK": 30.0, "HSE06": 30.0}}, "run_times": ["r²SCAN single point with spin, and hyperfine couplings, in VASP (168 atoms): 2,147 s on 16 vCPUs (Intel Xeon).", "LAK single point with spin, and hyperfine couplings, in VASP (168 atoms): 1,376 s on 16 vCPUs (Intel Xeon).", "HSE06 single point with spin, and hyperfine couplings, in VASP (168 atoms): 2,643 s on 32 vCPUs (Intel Xeon)."]}